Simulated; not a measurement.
{"material": "amorphous Si₉₅Al₅ oxide", "family": "silicate glasses and oxynitrides", "design": {"base": "Si", "second": "Al", "second_percent": 5, "third": null, "third_percent": 0, "fourth": null, "fourth_percent": 0, "nitrogen": 0}, "nominal_atomic_percent": {"Al": 1.68, "O": 66.39, "Si": 31.93}, "method": "One cell of this glass, which learned potentials quenched from the melt and DFT then relaxed. One cell's values scatter about the glass's. Springs kept the hot anions from pairing. So fast a quench leaves more disorder than a real glass has, and the composition may really crystallise or unmix. VASP then calculated the cells in r²SCAN+rVV10 at one k-point, without spin. A cell counts as relaxed if no force is over 0.15 eV/Å. A learned potential proposes how the ions follow a strain or a field, and directions in which it slides are pinned. That can leave one cell's modulus a fifth too high. The moduli are Voigt's averages, an upper bound. Neighbours are counted within 1.32 times the cation's usual distance to its three nearest anions, and their means are over the cations. The mean bond length averages each kind of bond's median. The formation energy is from the elements' crystals and molecules, whose runs had their own cutoff and k-meshes, with no correction. The electrons' responses are plain r²SCAN's. The spectrum is of independent electrons on a finer mesh, with the empty bands raised by HSE06's shift. Tauc's line is fitted where α is 30,000 to 200,000 per cm, and no gap is given where it ends well below the cells' lowest transitions. The index is at 633 nm, from ε∞ in a finite field, with that spectrum's dispersion.", "check_against_measurements": {"summary": "Against measurements on dense films and bulk glasses of oxides and oxynitrides, this method's mean error, and its root-mean-square error in a change, were: density 1% low and 5% (45 cases); Young's modulus 18% low and 21% (29 cases); index 1% high and 3% (34 cases); dielectric constant κ 3% low and 37% (76 cases); Tauc gap 13% low and 23% (31 cases, and 1 with no value). Over amorphous materials of all sorts, they were 1% high and 2% for 50 bond lengths, and 1% high and 13% for 53 coordination numbers. No formation energy or thermal conductivity was compared.", "properties": {"density": {"bar": "met", "least_change_taken_as_resolved": "12%"}, "Young's modulus": {"bar": "missed, with an error in a change of 21% (23% among films), against a bar of 11% and 64% for predicting no change", "least_change_taken_as_resolved": "26%"}, "refractive index": {"bar": "missed, with an error in a change of 4.1% among films, against a bar of 3.5% and 19% for predicting no change", "least_change_taken_as_resolved": "7%"}, "dielectric constant κ": {"bar": "missed, with an error in a change of 37% (45% among films), against a bar of 15% and 90% for predicting no change", "least_change_taken_as_resolved": "45%"}, "Tauc gap": {"bar": "missed, with an error in a change of 23%, against a bar of 9% and 39% for predicting no change", "least_change_taken_as_resolved": "26%"}, "mean bond length": {"bar": "missed, with an error in a change of 2.7% among films, against a bar of 2% and 22% for predicting no change", "least_change_taken_as_resolved": "4%"}, "mean coordination number": {"bar": "missed, with an error in a change of 13% (15% among films), against a bar of 10% and 69% for predicting no change", "least_change_taken_as_resolved": "17%"}}}, "atoms_in_the_cell": {"Al": 2, "O": 67, "Si": 32}, "density_g_per_cm3": 2.222, "youngs_modulus_gpa": 66.37, "mean_coordination": 4.0, "mean_bond_length_angstrom": 1.626, "formation_energy_ev_per_atom": -2.974, "static_dielectric_constant": 3.82, "refractive_index": 1.462, "tauc_gap_ev": 7.55, "bulk_modulus_gpa": 37.071, "shear_modulus_gpa": 27.617, "electronic_dielectric_constant": 2.116, "hse06_gap_between_levels_at_gamma_ev": 7.043, "failures": [], "structure_from_the_learned_potential": {"cubic_cell_side_angstrom": 11.49, "positions_angstrom": {"Al": [[4.076, 1.032, 6.959], [1.211, 10.819, 2.427]], "O": [[1.135, 10.547, 7.204], [8.916, 1.764, 5.093], [5.282, 6.946, 6.736], [10.252, 5.103, 8.508], [7.569, 6.542, 5.138], [2.838, 6.068, 3.328], [0.625, 4.457, 10.854], [8.115, 8.601, 6.58], [10.96, 2.709, 3.923], [0.635, 6.521, 7.236], [4.386, 11.342, 5.762], [1.255, 2.041, 10.477], [1.358, 0.873, 3.244], [10.226, 0.427, 10.456], [0.77, 5.727, 4.682], [6.32, 7.188, 11.384], [1.808, 3.61, 3.452], [9.732, 6.69, 6.534], [1.22, 10.995, 9.725], [10.969, 9.465, 10.963], [10.444, 3.515, 6.42], [6.014, 4.605, 6.018], [10.538, 10.239, 5.589], [0.857, 3.56, 8.347], [10.036, 2.495, 8.83], [5.261, 4.887, 10.801], [7.046, 3.12, 3.817], [9.589, 8.192, 4.348], [4.666, 6.275, 1.564], [2.67, 10.086, 1.856], [3.031, 3.901, 9.786], [4.734, 4.213, 3.187], [4.854, 2.269, 10.707], [0.744, 0.096, 0.677], [3.614, 4.946, 6.984], [0.434, 2.541, 1.505], [2.919, 1.913, 0.998], [3.499, 10.128, 8.688], [4.328, 2.559, 6.28], [11.273, 6.901, 11.41], [7.565, 11.065, 6.842], [5.25, 6.538, 4.177], [5.222, 9.164, 1.267], [3.879, 8.21, 10.813], [0.778, 5.489, 1.884], [7.994, 0.999, 8.965], [5.491, 0.376, 8.265], [6.546, 0.688, 4.393], [3.411, 6.864, 8.696], [5.784, 9.718, 10.179], [6.926, 2.049, 6.607], [11.4, 1.158, 5.992], [10.227, 11.432, 7.943], [2.717, 0.968, 8.006], [6.694, 4.691, 1.506], [10.461, 7.679, 8.986], [2.33, 6.264, 11.23], [0.621, 8.262, 5.124], [11.463, 9.814, 3.102], [5.329, 3.633, 8.483], [2.75, 7.194, 6.061], [6.244, 9.657, 5.038], [4.726, 10.811, 3.206], [4.607, 0.047, 0.662], [5.805, 9.346, 7.649], [5.553, 2.259, 1.736], [1.418, 8.176, 9.754]], "Si": [[1.386, 1.689, 0.543], [0.811, 2.377, 3.096], [11.221, 11.191, 6.676], [11.377, 8.049, 10.277], [4.244, 10.367, 1.753], [5.115, 10.229, 8.784], [2.765, 7.345, 10.094], [4.377, 5.789, 3.071], [10.415, 2.284, 5.364], [1.476, 3.523, 9.831], [6.054, 6.159, 5.524], [0.881, 5.76, 0.29], [5.436, 11.011, 4.602], [10.623, 6.53, 7.843], [6.91, 9.625, 6.507], [1.495, 5.196, 3.328], [10.765, 3.661, 7.996], [6.074, 3.551, 2.569], [7.322, 1.963, 4.963], [8.762, 7.522, 5.579], [5.373, 8.543, 11.281], [9.626, 0.961, 9.043], [5.814, 5.751, 0.558], [4.625, 3.68, 9.937], [4.85, 3.901, 6.928], [2.138, 11.024, 8.404], [4.503, 1.642, 0.669], [3.747, 6.547, 7.151], [0.013, 10.969, 10.767], [1.186, 6.903, 5.748], [10.932, 9.138, 4.456], [7.031, 0.828, 7.683]]}}, "structure_relaxed_by_dft": {"cubic_cell_side_angstrom": 11.479, "positions_angstrom": {"Al": [[4.054, 1.029, 6.948], [1.215, 10.804, 2.42]], "O": [[1.13, 10.528, 7.201], [8.906, 1.745, 5.092], [5.29, 6.937, 6.736], [10.24, 5.104, 8.497], [7.571, 6.521, 5.13], [2.835, 6.067, 3.322], [0.63, 4.449, 10.836], [8.093, 8.588, 6.567], [10.956, 2.693, 3.92], [0.643, 6.518, 7.239], [4.368, 11.315, 5.77], [1.261, 2.033, 10.46], [1.373, 0.867, 3.232], [10.218, 0.439, 10.464], [0.776, 5.717, 4.689], [6.332, 7.184, 11.37], [1.817, 3.603, 3.456], [9.734, 6.707, 6.526], [1.214, 10.982, 9.723], [10.959, 9.458, 10.968], [10.427, 3.515, 6.405], [6.007, 4.596, 6.002], [10.515, 10.219, 5.595], [0.858, 3.56, 8.325], [10.032, 2.49, 8.814], [5.247, 4.888, 10.79], [7.044, 3.115, 3.811], [9.57, 8.187, 4.331], [4.667, 6.275, 1.558], [2.663, 10.053, 1.839], [3.034, 3.896, 9.768], [4.731, 4.213, 3.181], [4.861, 2.262, 10.686], [0.752, 0.101, 0.683], [3.608, 4.946, 6.967], [0.439, 2.545, 1.504], [2.926, 1.934, 0.995], [3.491, 10.118, 8.691], [4.32, 2.551, 6.265], [11.261, 6.886, 11.398], [7.542, 11.059, 6.835], [5.248, 6.539, 4.174], [5.234, 9.158, 1.273], [3.89, 8.202, 10.809], [0.78, 5.471, 1.884], [7.983, 0.991, 8.965], [5.476, 0.381, 8.258], [6.52, 0.691, 4.401], [3.415, 6.859, 8.692], [5.788, 9.715, 10.17], [6.922, 2.058, 6.609], [11.385, 1.15, 5.999], [10.212, 11.41, 7.95], [2.705, 0.972, 8.007], [6.693, 4.689, 1.504], [10.454, 7.686, 8.977], [2.333, 6.254, 11.227], [0.617, 8.256, 5.118], [11.448, 9.815, 3.1], [5.33, 3.633, 8.467], [2.756, 7.202, 6.055], [6.228, 9.645, 5.024], [4.697, 10.821, 3.198], [4.591, 0.041, 0.649], [5.79, 9.34, 7.642], [5.549, 2.255, 1.732], [1.422, 8.172, 9.758]], "Si": [[1.392, 1.694, 0.54], [0.82, 2.371, 3.093], [11.203, 11.172, 6.681], [11.366, 8.044, 10.274], [4.237, 10.352, 1.745], [5.107, 10.225, 8.78], [2.77, 7.338, 10.093], [4.375, 5.791, 3.066], [10.403, 2.274, 5.359], [1.479, 3.514, 9.81], [6.053, 6.151, 5.517], [0.881, 5.747, 0.292], [5.41, 10.999, 4.597], [10.617, 6.533, 7.839], [6.891, 9.617, 6.496], [1.495, 5.189, 3.33], [10.753, 3.662, 7.98], [6.073, 3.546, 2.563], [7.313, 1.961, 4.961], [8.752, 7.516, 5.566], [5.386, 8.538, 11.273], [9.615, 0.96, 9.046], [5.819, 5.749, 0.553], [4.627, 3.677, 9.922], [4.84, 3.894, 6.913], [2.131, 11.012, 8.402], [4.506, 1.639, 0.66], [3.749, 6.547, 7.146], [0.012, 10.963, 10.771], [1.191, 6.902, 5.748], [10.915, 9.131, 4.45], [7.017, 0.833, 7.681]]}}, "run_times": ["melt and quench on the learned potential PET-MAD-S 1.6 (with VASP's single points, to correct its pressure), 5 runs (101 atoms): 6,419 to 7,019 s each on 4 vCPUs (AMD EPYC).", "r²SCAN+rVV10 relaxation in VASP, 6 runs (99 to 101 atoms): 194 to 413 s each on 16 vCPUs (AMD EPYC, Intel Xeon).", "r²SCAN response to a field in VASP, 4 runs (101 atoms): 1,042 to 2,317 s each on 16 vCPUs (AMD EPYC).", "r²SCAN+rVV10 force constants in VASP, 4 runs (101 atoms): 458 to 808 s each on 16 vCPUs (AMD EPYC, Intel Xeon).", "r²SCAN+rVV10 elastic constants in VASP, 6 runs (99 to 101 atoms): 796 to 1,124 s each on 16 vCPUs (AMD EPYC).", "HSE06 levels in VASP, 4 runs (101 atoms): 151 to 207 s each on 16 vCPUs (AMD EPYC).", "r²SCAN optical spectrum in VASP, 4 runs (101 atoms): 514 to 1,076 s each on 16 vCPUs (AMD EPYC).", "r²SCAN response to a field in VASP (again, by damped steps, as the Born charges had missed their sum rule), 3 runs (101 atoms): 1,732 to 3,153 s each on 16 vCPUs (AMD EPYC, Intel Xeon).", "melt and quench on the learned potential PET-MAD-S 1.6 (99 atoms): 9,451 s on 4 vCPUs (AMD EPYC)."]}